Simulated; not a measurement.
{"formula": "B6As", "space_group": "R-3m", "property": "Raman spectrum", "method": {"name": "harmonic modes at Γ, from force constants, Born charges and Raman tensors by perturbation theory in r²SCAN, with Placzek's formula for a powder's areas at 532 nm and 300 K, off resonance", "program": "The DFT code, with our own scripts for the modes, their symmetries and their areas", "known_error": "In our tests on 40 insulators, half of 110 measured Raman lines were met within 1.4%, and nine in ten within 7%; the line of largest area was the one that is measured strongest in 8 of 10 crystals (whose spectra we took from memory), and no efficiency was set against a measured one."}, "notes": ["Strongest means of largest area. Widths aren't calculated, and a narrow line may stand taller.", "Only a few kinds of bond are examined in naming a mode's motion, so it may also stretch others.", "The remaining notes are on the crystal's structure and ground state.", "The gap in r²SCAN is typically 20 to 30% too narrow, by our tests."], "caution": "Some of these results are doubtful; see the notes after them.", "structure": {"cell": {"a": 6.132, "c": 11.896}, "sites": [["B", "18h", 0.1033, 0.8967, 0.3816], ["B", "18h", 0.1503, 0.8497, 0.5279], ["As", "6c", 0, 0, 0.1004]], "relaxed_in": "r²SCAN", "starting_structure": "a calculated one from the Materials Project"}, "values": {"lines_allowed_by_symmetry": 12, "strongest_line_cm-1": 307, "strongest_line_percent_of_area": 33, "strongest_line_efficiency_1e-9_per_cm_per_sr": 540, "total_efficiency_1e-9_per_cm_per_sr": 1700, "lines": [{"frequency_cm-1": 242, "symmetry": "Eg", "area_percent_of_strongest": 8, "kinetic_energy_and_motion": "As 92%"}, {"frequency_cm-1": 307, "symmetry": "A1g", "area_percent_of_strongest": 100, "kinetic_energy_and_motion": "As 99%"}, {"frequency_cm-1": 515, "symmetry": "Eg", "area_percent_of_strongest": 3, "kinetic_energy_and_motion": "B 99%"}, {"frequency_cm-1": 634, "symmetry": "A1g", "area_percent_of_strongest": 7, "kinetic_energy_and_motion": "B 100%"}, {"frequency_cm-1": 687, "symmetry": "Eg", "area_percent_of_strongest": 8, "kinetic_energy_and_motion": "B 96%"}, {"frequency_cm-1": 737, "symmetry": "Eg", "area_percent_of_strongest": "<1", "kinetic_energy_and_motion": "B 99%"}, {"frequency_cm-1": 749, "symmetry": "A1g", "area_percent_of_strongest": 17, "kinetic_energy_and_motion": "B 100%"}, {"frequency_cm-1": 803, "symmetry": "Eg", "area_percent_of_strongest": 8, "kinetic_energy_and_motion": "B 99%"}, {"frequency_cm-1": 973, "symmetry": "A1g", "area_percent_of_strongest": 91, "kinetic_energy_and_motion": "B 100%; stretches B–B"}, {"frequency_cm-1": 974, "symmetry": "Eg", "area_percent_of_strongest": 8, "kinetic_energy_and_motion": "B 98%; stretches B–B"}, {"frequency_cm-1": 994, "symmetry": "A1g", "area_percent_of_strongest": 28, "kinetic_energy_and_motion": "B 100%; stretches B–B"}, {"frequency_cm-1": 1022, "symmetry": "Eg", "area_percent_of_strongest": 26, "kinetic_energy_and_motion": "B 100%; stretches B–B"}], "optical_modes_by_where_symmetry_allows_them": {"Raman": "5A1g + 7Eg", "infrared": "4A2u + 6Eu", "neither Raman nor infrared": "2A1u + 2A2g"}, "mean_electronic_permittivity": 7.4}, "ground_state": {"method": "r²SCAN", "program": "dft", "energy_above_hull_meV_per_atom": 0, "magnetic_order": "none"}, "notes_on_the_results": {"notes": ["The line at 973 cm⁻¹ is 91% as strong as the strongest, so a small error could make them change places.", "In the vibration at 307 cm⁻¹, with the largest move of an atom taken as 0.1 Å, the first-order changes of length include +0.20 Å for As–As (2.39 Å long).", "For the three strongest lines, the sites with at least 15% of the kinetic energy are: As (99%) in the A1g line at 307 cm⁻¹; B1 (88%) in the A1g line at 973 cm⁻¹; B2 (87%) in the A1g line at 994 cm⁻¹. An element's sites are numbered in the structure's order.", "With a least direct gap of only 2.97 eV in r²SCAN, the Raman strengths are rough, and in our test a gap of 1.2 eV gave ZnO the wrong strongest line. They grow fast as a gap narrows, so any error in the gap shows in them, and a laser of 2.33 eV that is near the real gap, or above it, gives other strengths, by resonance.", "A separate calculation of its harmonic spectrum, by frozen waves, found no imaginary mode at its own wavevectors."]}, "run_times": {"this_property": ["r²SCAN DFPT Γ-point phonons, permittivity and Born charges with their ground state (14 atoms, 5×5×5 k-mesh, further k-points of its own for the field's response): 18 s on 16 vCPUs (AMD EPYC).", "r²SCAN DFPT Raman tensors and χ⁽²⁾ with their ground state (14 atoms, 5×5×5 k-mesh, 6×6×6 k-mesh for the density and further k-points of its own for the field's response): 40 s on 16 vCPUs (AMD EPYC).", "Together these used 15 vCPU-minutes."]}}